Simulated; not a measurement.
{"material": "P6₃/mmc Co(10-10) on Pm-3m NiAl(110)", "family": "joints between two conductors", "design": {"substrate": "NiAl", "film": "Co", "fit": 1}, "method": "One abrupt interface between two stoichiometric slabs in vacuum, at 0 K, with the film strained to the substrate. Indices are on the axes of each space group's standard setting. Each crystal was relaxed beforehand in r²SCAN+rVV10 in VASP. The learned potential PET-MAD ranked its faces and endings, and with D3 chose the arrangement, and but for magnetic metals and some other magnets set the film's thinning and inner displacements and each slab's far face, which DFT holds as they are. r²SCAN+rVV10 in our DFT code (PAW, 480 eV, dipole correction) relaxed up to 6 Å on each side of the interface, and the same atoms of each slab alone, for up to three pairs of endings. The values are those of the pair with the highest work of separation less the cost of its two cuts, which is the potential's less what the bare slabs gain in DFT.", "check_against_measurements": {"summary": "The works were compared with published values for 30 pairs. The 6 pairs of solid elements, whose values rest on estimated surface energies, were 0.27 J/m² off (root mean square), but the 24 of a metal on a carbide, nitride or boride, mostly measured as liquid drops and then raised by 28% (the median by which the solid metals' calculated surface energies exceed their liquids' measured surface tensions), were 1.3 J/m² too high on average, and their differences hardly beat predicting none (1.15 against 1.26 J/m²). The work functions of 41 faces, nearly all of elements, were 0.31 eV off, and 0.11 eV too low on average. Works between other compounds, and the distance, are unchecked. About a fifth of the library was added after this comparison: most of its magnets, ordered alloys and semimetals, every crystal of over 24 atoms, and those with Pr, Nd or a noble gas.", "properties": {"work of separation": {"bar": "missed, with an error in a change of 1.18 J/m², against a bar of 0.45 and 1.44 for predicting no change", "least_change_taken_as_resolved": "1.45 J/m²"}, "contact potential": {"bar": "missed, with an error in a change of 0.41 eV, against a bar of 0.30 and 0.82 for predicting no change", "least_change_taken_as_resolved": "0.45 eV"}}}, "warnings": ["Nothing tests how far the two crystals would react in time, or whether this interface could be grown. Other faces, endings or oxygen contents can give very different values."], "substrate": {"formula": "NiAl", "space_group": "Pm-3m", "lattice_lengths_A": [2.857, 2.857, 2.857], "face": "(110)", "cells_in_the_ending": 1, "outer_planes_before_relaxing": "NiAl, NiAl at 2.0 Å", "on_the_relaxed_bare_face": "each element's outermost atom lies at a depth of 0.0 Å for Al and 0.2 Å for Ni", "bare_work_function_eV": 4.91}, "film": {"formula": "Co", "space_group": "P6_3/mmc", "lattice_lengths_A": [2.466, 2.466, 4.003], "face": "(10-10)", "cells_in_the_ending": 1, "outer_planes_before_relaxing": "Co, Co at 0.7 Å, Co at 2.1 Å, Co at 2.8 Å", "note": "The lattice lengths are the unstrained crystal's, and the bare levels the strained film's.", "bare_work_function_eV": 4.85}, "fit": "6 cells of Co(10-10) on 5 of NiAl(110), with [0001] along [1-10], in 57.7 Å² and 132 atoms; the film is strained by +0.9% and −3.5% in the plane and +1.4% along its normal", "values": {"work_of_separation_J_per_m2": 3.69, "shortest_distance_across_A": 2.26, "contact_potential_eV": -0.06}, "standard_errors": {}, "definitions": {"work_of_separation_J_per_m2": "The energy to part the interface into two relaxed slabs, with the film still strained.", "shortest_distance_across_A": "The shortest distance between an atom of the substrate and one of the film.", "contact_potential_eV": "The film's work function less the substrate's, on the bare faces that join."}, "search": ["the learned potential PET-MAD, with D3's dispersion, relaxed 32 placings, and has a work of separation of 4.42 J/m² for this one", "NiAl ends, before relaxing and in one cell of its face, in NiAl, NiAl at 2.0 Å", "Co ends, before relaxing and in one cell of its face, in Co, Co at 0.7 Å, Co at 2.1 Å, Co at 2.8 Å", "the potential has no spin, and was given Ni in place of Co", "in the search, ferromagnetic Co kept its bulk's structure throughout"], "other_endings": [], "bonding": "shortest distance across 2.26 Å (Co–Ni, the film's atom first); contacts within 1.17 times their covalent radii and 0.7 Å of both atoms' shortest: Co–Ni 15.6 per nm² at 2.26–2.76 Å, Co–Al 29.4 per nm² at 2.54–2.89 Å", "structure": {"cell_A": [[0.0, 4.041, 0.0], [-14.286, 0.0, 0.0], [0.0, 0.0, 38.4]], "symbols": "Ni Al Ni Al Ni Al Ni Al Ni Al Ni Al Ni Al Ni Al Ni Al Ni Al Ni Al Ni Al Ni Al Ni Al Ni Al Ni Al Ni Al Ni Al Ni Al Ni Al Ni Al Ni Al Ni Al Ni Al Ni Al Ni Al Ni Al Ni Al Ni Al Ni Al Co Co Co Co Co Co Co Co Co Co Co Co Co Co Co Co Co Co Co Co Co Co Co Co Co Co Co Co Co Co Co Co Co Co Co Co Co Co Co Co Co Co Co Co Co Co Co Co Co Co Co Co Co Co Co Co Co Co Co Co Co Co Co Co Co Co Co Co Co Co Co Co", "substrate_atoms": 60, "positions_from_the_learned_potential_A": [[-11.43, 2.02, 7.55], [-10.0, 0.0, 7.41], [-11.43, 4.04, 9.53], [-10.0, 2.02, 9.47], [-11.43, 2.02, 11.49], [-10.0, 4.04, 11.5], [-11.41, 0.0, 13.49], [-9.99, 2.02, 13.53], [-11.37, 2.03, 15.6], [-9.93, 0.0, 15.44], [-11.27, 0.01, 17.31], [-9.93, 2.01, 17.87], [-8.57, 2.02, 7.55], [-7.14, 0.0, 7.41], [-8.57, 4.04, 9.53], [-7.14, 2.02, 9.47], [-8.57, 2.02, 11.49], [-7.14, 4.04, 11.5], [-8.56, 4.04, 13.46], [-7.14, 2.02, 13.53], [-8.54, 2.02, 15.62], [-7.15, 4.04, 15.44], [-8.51, 4.04, 17.35], [-7.15, 2.0, 17.9], [-5.71, 2.02, 7.55], [-4.29, 0.0, 7.41], [-5.72, 4.04, 9.53], [-4.29, 2.02, 9.47], [-5.71, 2.02, 11.49], [-4.29, 4.04, 11.5], [-5.73, 0.0, 13.47], [-4.3, 2.02, 13.53], [-5.75, 2.02, 15.62], [-4.36, 0.0, 15.45], [-5.81, 4.04, 17.34], [-4.36, 2.02, 17.86], [-2.86, 2.02, 7.55], [-1.43, 0.0, 7.41], [-2.86, 4.04, 9.53], [-1.43, 2.02, 9.47], [-2.86, 2.02, 11.49], [-1.43, 4.04, 11.5], [-2.87, 0.0, 13.5], [-1.44, 2.02, 13.54], [-2.91, 2.03, 15.6], [-1.48, 0.01, 15.5], [-3.02, 0.02, 17.3], [-1.46, 2.04, 17.8], [-14.29, 2.02, 7.55], [-12.86, 0.0, 7.41], [-0.0, 4.04, 9.53], [-12.86, 2.02, 9.47], [-14.29, 2.02, 11.49], [-12.86, 4.04, 11.5], [-14.28, 4.04, 13.53], [-12.85, 2.02, 13.54], [-14.28, 2.04, 15.59], [-12.79, 0.01, 15.48], [-14.25, 0.04, 17.24], [-12.8, 2.04, 17.81], [-7.19, 1.95, 30.99], [-6.0, 3.97, 30.27], [-8.38, 1.95, 28.82], [-7.19, 3.97, 28.1], [-7.19, 1.95, 26.66], [-6.0, 3.97, 25.94], [-8.38, 1.95, 24.49], [-7.19, 3.97, 23.77], [-7.19, 1.95, 22.33], [-6.0, 3.97, 21.61], [-8.38, 1.95, 20.16], [-7.19, 3.97, 19.44], [-9.57, 1.95, 30.99], [-8.38, 3.97, 30.27], [-10.77, 1.95, 28.82], [-9.57, 3.97, 28.1], [-9.57, 1.95, 26.66], [-8.38, 3.97, 25.94], [-10.77, 1.95, 24.49], [-9.57, 3.97, 23.77], [-9.57, 1.95, 22.33], [-8.38, 3.97, 21.61], [-10.77, 1.95, 20.16], [-9.57, 3.97, 19.44], [-11.96, 1.95, 30.99], [-10.77, 3.97, 30.27], [-13.15, 1.95, 28.82], [-11.96, 3.97, 28.1], [-11.96, 1.95, 26.66], [-10.77, 3.97, 25.94], [-13.15, 1.95, 24.49], [-11.96, 3.97, 23.77], [-11.96, 1.95, 22.33], [-10.77, 3.97, 21.61], [-13.15, 1.95, 20.16], [-11.96, 3.97, 19.44], [-0.05, 1.95, 30.99], [-13.15, 3.97, 30.27], [-1.24, 1.95, 28.82], [-0.05, 3.97, 28.1], [-0.05, 1.95, 26.66], [-13.15, 3.97, 25.94], [-1.24, 1.95, 24.49], [-0.05, 3.97, 23.77], [-0.05, 1.95, 22.33], [-13.15, 3.97, 21.61], [-1.24, 1.95, 20.16], [-0.05, 3.97, 19.44], [-2.43, 1.95, 30.99], [-1.24, 3.97, 30.27], [-3.62, 1.95, 28.82], [-2.43, 3.97, 28.1], [-2.43, 1.95, 26.66], [-1.24, 3.97, 25.94], [-3.62, 1.95, 24.49], [-2.43, 3.97, 23.77], [-2.43, 1.95, 22.33], [-1.24, 3.97, 21.61], [-3.62, 1.95, 20.16], [-2.43, 3.97, 19.44], [-4.81, 1.95, 30.99], [-3.62, 3.97, 30.27], [-6.0, 1.95, 28.82], [-4.81, 3.97, 28.1], [-4.81, 1.95, 26.66], [-3.62, 3.97, 25.94], [-6.0, 1.95, 24.49], [-4.81, 3.97, 23.77], [-4.81, 1.95, 22.33], [-3.62, 3.97, 21.61], [-6.0, 1.95, 20.16], [-4.81, 3.97, 19.44]], "relaxed_positions_A": [[-11.43, 2.02, 7.55], [-10.0, 0.0, 7.41], [-11.43, 4.04, 9.53], [-10.0, 2.02, 9.47], [-11.43, 2.02, 11.49], [-10.0, 4.04, 11.5], [-11.42, -0.0, 13.5], [-9.99, 2.02, 13.52], [-11.38, 2.02, 15.6], [-9.95, -0.0, 15.44], [-11.29, -0.01, 17.35], [-9.95, 2.0, 17.74], [-8.57, 2.02, 7.55], [-7.14, 0.0, 7.41], [-8.57, 4.04, 9.53], [-7.14, 2.02, 9.47], [-8.57, 2.02, 11.49], [-7.14, 4.04, 11.5], [-8.57, 4.04, 13.47], [-7.14, 2.02, 13.51], [-8.55, 2.01, 15.59], [-7.15, 4.04, 15.43], [-8.52, 4.03, 17.36], [-7.15, 2.0, 17.75], [-5.71, 2.02, 7.55], [-4.29, 0.0, 7.41], [-5.72, 4.04, 9.53], [-4.29, 2.02, 9.47], [-5.71, 2.02, 11.49], [-4.29, 4.04, 11.5], [-5.72, -0.0, 13.47], [-4.29, 2.02, 13.52], [-5.74, 2.01, 15.59], [-4.34, -0.0, 15.45], [-5.79, 4.03, 17.36], [-4.34, 2.0, 17.75], [-2.86, 2.02, 7.55], [-1.43, 0.0, 7.41], [-2.86, 4.04, 9.53], [-1.43, 2.02, 9.47], [-2.86, 2.02, 11.49], [-1.43, 4.04, 11.5], [-2.86, -0.0, 13.51], [-1.43, 2.02, 13.54], [-2.9, 2.02, 15.61], [-1.46, -0.0, 15.51], [-2.99, -0.01, 17.35], [-1.45, 2.01, 17.75], [-14.29, 2.02, 7.55], [-12.86, 0.0, 7.41], [-0.0, 4.04, 9.53], [-12.86, 2.02, 9.47], [-14.29, 2.02, 11.49], [-12.86, 4.04, 11.5], [-14.29, 4.04, 13.54], [-12.85, 2.02, 13.54], [-14.28, 2.02, 15.61], [-12.81, -0.0, 15.49], [-14.25, -0.0, 17.32], [-12.82, 2.01, 17.75], [-7.19, 1.95, 31.01], [-6.0, 3.97, 30.29], [-8.38, 1.95, 28.84], [-7.19, 3.97, 28.12], [-7.19, 1.95, 26.68], [-6.0, 3.97, 25.96], [-8.38, 1.95, 24.53], [-7.19, 3.97, 23.75], [-7.19, 1.96, 22.33], [-6.0, 3.98, 21.59], [-8.4, 1.97, 20.14], [-7.19, 3.99, 19.47], [-9.57, 1.95, 31.01], [-8.38, 3.97, 30.29], [-10.76, 1.95, 28.84], [-9.57, 3.97, 28.12], [-9.57, 1.95, 26.68], [-8.38, 3.97, 25.96], [-10.75, 1.95, 24.54], [-9.57, 3.97, 23.76], [-9.57, 1.95, 22.35], [-8.38, 3.98, 21.59], [-10.81, 1.96, 20.2], [-9.63, 3.99, 19.47], [-11.95, 1.95, 31.01], [-10.76, 3.97, 30.29], [-13.14, 1.95, 28.84], [-11.95, 3.97, 28.12], [-11.95, 1.95, 26.68], [-10.76, 3.97, 25.96], [-13.14, 1.95, 24.56], [-11.95, 3.97, 23.79], [-11.95, 1.95, 22.4], [-10.76, 3.98, 21.62], [-13.17, 1.95, 20.27], [-12.02, 3.98, 19.52], [-0.05, 1.95, 31.01], [-13.14, 3.97, 30.29], [-1.24, 1.95, 28.84], [-0.05, 3.97, 28.12], [-0.05, 1.95, 26.68], [-13.14, 3.97, 25.96], [-1.25, 1.95, 24.56], [-0.05, 3.97, 23.81], [-0.05, 1.95, 22.43], [-13.15, 3.97, 21.68], [-1.23, 1.95, 20.28], [-0.06, 3.97, 19.58], [-2.43, 1.95, 31.01], [-1.24, 3.97, 30.29], [-3.62, 1.95, 28.84], [-2.43, 3.97, 28.12], [-2.43, 1.95, 26.68], [-1.24, 3.97, 25.96], [-3.63, 1.95, 24.55], [-2.44, 3.97, 23.79], [-2.44, 1.95, 22.41], [-1.24, 3.97, 21.7], [-3.58, 1.96, 20.22], [-2.37, 3.98, 19.54], [-4.81, 1.95, 31.01], [-3.62, 3.97, 30.29], [-6.0, 1.95, 28.84], [-4.81, 3.97, 28.12], [-4.81, 1.95, 26.68], [-3.62, 3.97, 25.96], [-6.01, 1.95, 24.53], [-4.82, 3.97, 23.76], [-4.82, 1.95, 22.36], [-3.62, 3.97, 21.64], [-5.97, 1.97, 20.15], [-4.75, 3.99, 19.48]], "largest_force_eV_per_A": 0.048}, "run_times": ["structure search with the learned potential PET-MAD and D3 (132 atoms): 127 s on 16 vCPUs (AMD EPYC).", "r²SCAN+rVV10 relaxation of a slab in our DFT code, 3 runs (60 to 132 atoms): 94 to 1,987 s each on 16 vCPUs (Intel Xeon).", "r²SCAN+rVV10 single point of a slab in our DFT code (132 atoms): 406 s on 60 vCPUs (AMD EPYC).", "r²SCAN+rVV10 single point of a slab in our DFT code, 2 runs (60 to 72 atoms): 48 to 192 s each on 16 vCPUs (AMD EPYC, Intel Xeon).", "r²SCAN+rVV10 single point of a slab in our DFT code, with no result as it stopped with an error, 2 runs: 562 to 583 s each on 16 vCPUs (Intel Xeon)."]}